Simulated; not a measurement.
{"formula": "NbCuGe", "space_group": "I4/mmm", "property": "orbital make-up of the electronic states", "method": {"name": "r²SCAN, with Löwdin's projections of the states", "program": "our DFT code", "known_error": "In our tests on 61 crystals, our DFT code and VASP agreed within 0.05 eV on a centre and 1 point on a share nine times in ten, but another choice of orbitals often changes a share by 10 to 60% of itself, and typically moves a centre by 0.1 eV, or by 0.3 for an early metal's d and 0.7 for a metal's p."}, "notes": ["Our DFT code projects the states on free atoms' orbitals, made orthogonal by Löwdin's method, and our own script averages over energy, so counts and shares are approximate.", "A shell's centre is the mean energy of the middle 80% of its filled states, over all its element's atoms, and its marks are the means around their 10% and 90% points. Its count includes its share of the bonds, so a formally empty shell has one too.", "Energies are from the Fermi level, and states are counted down to −12 eV, or −17 for Nb 4d, Ge 4s and Ge 4p. A shell may have gaps between its marks, so its centre is a mean and needn't be a level. Weight in a distant band can pull a mark far out, and the centre too.", "Densities of states are of both spins, and are converged to about 5%, except beside narrow peaks and in dips. Those at the Fermi level are averaged over about 0.1 eV, so beside a steep edge they take in its tail.", "The rest of the states lies in shells that aren't named, such as most elements' outer s, or in no orbital, as between the atoms. Most metals' empty p shells aren't projected on, so their neighbours' counts and shares take in part of that weight."], "structure": {"cell": {"a": 3.644, "c": 13.333}, "sites": [["Nb", "4e", 0, 0, 0.1762], ["Cu", "4c", 0, 0.5, 0], ["Ge", "4e", 0, 0, 0.3738]], "relaxed_in": "r²SCAN", "starting_structure": "a calculated one from the Alexandria database"}, "values": {"filled_shells": {"Nb 4d": {"electrons_per_atom": 4.4, "centre_eV": -2.76, "lower_mark_eV": -6.6, "upper_mark_eV": -0.7}, "Cu 3d": {"electrons_per_atom": 9.7, "centre_eV": -3.89, "lower_mark_eV": -5.1, "upper_mark_eV": -2.5}, "Ge 4s": {"electrons_per_atom": 1.3, "centre_eV": -10.07, "lower_mark_eV": -11.6, "upper_mark_eV": -5.6}, "Ge 4p": {"electrons_per_atom": 3.1, "centre_eV": -4.29, "lower_mark_eV": -6.7, "upper_mark_eV": -1.8}}, "states_at_the_fermi_level_per_eV_per_atom": 0.23, "mean_states_per_eV_per_atom_in_ranges_from_the_fermi_level": {"−1.5 to 0 eV": 0.35, "−0.3 to 0 eV": 0.25, "0 to 0.3 eV": 0.23, "0 to 1.5 eV": 0.6}, "shares_at_the_fermi_level_percent": {"Nb 4d": 69, "Ge 4p": 16, "Cu 3d": 7, "Ge 4s": 2, "the rest": 6}, "states_at_the_fermi_level_per_eV_per_atom_of_its_element": {"Nb 4d": 0.47, "Cu 3d": 0.049, "Ge 4s": 0.014, "Ge 4p": 0.11}}, "ground_state": {"method": "r²SCAN", "program": "our DFT code", "energy_above_hull_meV_per_atom": 14, "magnetic_order": "none"}, "notes_on_the_results": {"notes": ["Within 1.5 eV of the Fermi level the density of states, per eV and atom and averaged over about 0.1 eV, is highest (0.92) at +0.70 eV. Within 1.5 eV of the Fermi level it is lowest (0.22) at +0.05 eV.", "The remaining notes are on the crystal's structure and ground state.", "The crystal lies 14 meV per atom above another structure of this formula, one from OQMD in space group P4/nmm."]}, "run_times": {"this_property": ["Our DFT code, r²SCAN single point with density of states (6 atoms, 10×10×10 k-mesh, 19×19×19 k-mesh for the density of states): 22 s on 16 vCPUs (AMD EPYC)."]}}